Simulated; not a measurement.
{"what": "The passage of one Sr atom through monolayer 1T-ZrS₂ with two S vacancies, one in each face and as close as they can be.", "series": ["Metals through monolayer 1T-ZrS₂ with two S vacancies, one in each face and as close as they can be (the metal changes)", "Sr through openings in monolayer 1T-ZrS₂ (the opening changes)", "Sr through sheets with two chalcogen vacancies, one in each face and as close as they can be (the sheet changes)"], "method": "Plane-wave PAW DFT in our DFT code, with a smooth cutoff about 330 eV, Gaussian smearing of 0.01 eV, a dipole correction and a search for lower electronic states at each minimum and top. Structures, and every value that names no other method, are from r²SCAN+rVV10 on Γ alone, at its own lattice constant. The values of HSE06+rVV10, rev-vdW-DF2, RPBE are single points at those structures, and not their own minima or saddles. HSE06's rVV10 has our DFT code's own fitted damping. RPBE has no dispersion. Each value under energies includes the change that r²SCAN+rVV10 gave on a Γ-centred 3×3 k-mesh. The periodic cell is neutral, with one guest, and the sheet free-standing, with no substrate, metal film or field. Energies are static, with no zero-point or thermal terms, and with collinear spin and no spin–orbit coupling.", "search": "The learned potential PET-MAD-S 1.6 proposed the structures: it dropped the atom on up to ten spots of each face (or of one, where they're alike) and put it at 16 random places in the sheet, all within 3.4 Å of the defect's middle, and relaxed 15 ways through, of which 2 had their minima relaxed in DFT. The minima and tops given here were then relaxed in r²SCAN+rVV10, with every atom free and the cell fixed, the tops by a climbing elastic band. The atom was also dropped into the widest channel in r²SCAN+rVV10 itself. The path is the lowest over all those hops, which may be joined through copies by symmetry. Hops that looked far lower than the highest weren't climbed. No path was tried on which the atom stays behind in place of one of the sheet's, so a lower route may exist. The landings and the path were chosen on the coarser k-mesh. In choosing the deepest minimum, two more within 0.15 eV of the lowest were also compared on the finer one.", "lab_check": "The barriers are unchecked, as we found no measured one for a metal's passage through a known opening. Against related measurements, mostly on supported sheets or bulk crystals, r²SCAN+rVV10 missed two of our marks. Taking a top under the free atom's energy plus 0.3 eV as passable, it gave 4 of 5 reported outcomes (3 of them inferred with DFT's help), but not the only one that was blocked, Au at bilayer silica. For K on graphene it gave a binding 46% (0.46 eV) stronger, and a height just over 7% lower, than those on graphite, against marks of 25% and 7%. It met our marks on 6 bond lengths in graphene's holes (1.2% off on average; 4 are EXAFS fits of N-doped carbon powders) and on adatoms' sites and magnetism (5 of 6 right, but not Co's site).", "known_errors": "The search can miss a lower path or minimum. A second one, with other random starts and twice the effort, moved 5 of 58 random cases' barriers by over 0.1 eV: one down by 0.4 eV (53%), and four up by 8 to 14%. Another learned potential led DFT to a barrier over 0.1 eV lower in 2 of 27 (by 4 to 5%), and to such a deeper minimum in 1 of 28 (by 7% of its binding). Cells about twice as large moved 10 barriers by 0.05 eV on average (1.5% of their mean, but 45% of the smallest), and their binding energies by up to 7%, though the cases that depend most on the k-mesh weren't among them. In 4 cases VASP, on the same structures, differed by up to 0.02 eV in the barrier (at most 8%) and up to 0.13 eV in the binding energy (29% of that one).", "definitions": "A minimum counts if the guest has pulled none of the sheet's atoms from its place and lies within 4.2 Å of the defect's axis, or else only where no other was found. A landing is the lowest such one that an atom dropped from that side relaxed into, which can lie within the sheet, or at which the proposed paths stopped at over 1.9 Å from the middle on that side, if the way from there has the same top. A barrier is the path's top over that landing, so it leaves out the energy to get away again afterwards. The binding energy is the free atom's and the empty sheet's, less that of the deepest minimum that counts, which needn't lie on the path. A height is over the sheet's middle plane, as that lies about the atom. The solid metal is fcc Sr.", "empty_sheet": {"cell": "Zr16S30", "unstrained_lattice_constant_A": 3.678, "faces_are_alike": true, "widest_straight_channel_radius_to_the_nuclei_A": 2.24, "cell_moment_muB": {"r²SCAN+rVV10": 2.0, "HSE06+rVV10": 2.0, "rev-vdW-DF2": 2.0, "RPBE": 2.0}, "about_the_moments": "On the finer k-mesh r²SCAN+rVV10 gives the cell 2.22 μB, so these moments, and the splitting of any levels, come partly from the coarser one.", "highest_filled_and_lowest_empty_level_from_the_upper_vacuum_eV": {"r²SCAN+rVV10": [-5.22, -5.12], "HSE06+rVV10": [-5.25, -4.98]}, "about": "This is the lowest form that was found from starts near the plain cut. One whose atoms have hopped to other sites could be lower.", "largest_move_as_the_opening_relaxed_A": 0.41}, "free_atom_moment_muB": {"r²SCAN+rVV10": 0.0, "HSE06+rVV10": 0.0, "rev-vdW-DF2": 0.0, "RPBE": 0.0}, "outcome": "In r²SCAN+rVV10 the cell's moment is 0 μB at the upper landing and 2 at the top, so the barrier assumes that the spin changes freely on the way. In its deepest minimum the guest has opened a bond of the sheet, and pushed one S 2.2 Å from its site. That minimum still counts, as each atom keeps at least half of its bonds.", "energies": {"barrier_from_above_eV": {"r²SCAN+rVV10": 1.62, "HSE06+rVV10": 1.28, "rev-vdW-DF2": 1.64, "RPBE": 1.8}, "top_over_the_free_atom_eV": {"r²SCAN+rVV10": -2.14, "HSE06+rVV10": -2.18, "rev-vdW-DF2": -1.9, "RPBE": -1.33}, "deepest_minimum_over_the_solid_metal_eV": {"r²SCAN+rVV10": -1.78}, "top_over_the_solid_metal_eV": {"r²SCAN+rVV10": -0.17}, "deepest_minimum_over_an_adatom_on_the_perfect_sheet_eV": {"r²SCAN+rVV10": 0.38, "HSE06+rVV10": 0.28, "rev-vdW-DF2": 0.24, "RPBE": 0.22}, "top_over_an_adatom_on_the_perfect_sheet_eV": {"r²SCAN+rVV10": 2.0, "HSE06+rVV10": 1.55, "rev-vdW-DF2": 1.88, "RPBE": 2.03}}, "rates": {"about": "log₁₀ of the passages a second of an atom at the upper landing, by Arrhenius's law with an assumed, and not calculated, attempt frequency of 10¹³ per second. It leaves out getting away on the far side, and the atom's leaving by easier ways.", "at_100_C": {"r²SCAN+rVV10": -8.9, "HSE06+rVV10": -4.3, "rev-vdW-DF2": -9.1, "RPBE": -11.3, "spread_in_decades": 7.0}, "at_400_C": {"r²SCAN+rVV10": 0.9, "HSE06+rVV10": 3.4, "rev-vdW-DF2": 0.7, "RPBE": -0.5, "spread_in_decades": 3.9}}, "landing_from_above": {"height_A": 2.83, "nearest_neighbours_A": {"S": [2.83, 2.83, 3.05], "Zr": [3.53, 3.53]}, "guest_hirshfeld_moment_muB": 0.0, "guest_bader_charge_e": 1.55, "sheet_bonds_opened": ["S–Zr from 2.64 to 4.39 Å"], "sheet_bonds_made": ["S–Zr from 4.62 to 2.66 Å"], "largest_move_of_a_sheet_atom_A": 2.15, "cell_moment_muB": {"r²SCAN+rVV10": 0.0, "HSE06+rVV10": 0.0, "rev-vdW-DF2": 0.0, "RPBE": 0.0}, "about_the_moments": "On the finer k-mesh r²SCAN+rVV10 gives the cell 0.44 μB, so these moments, and the splitting of any levels, come partly from the coarser one.", "highest_filled_and_lowest_empty_level_from_the_upper_vacuum_eV": {"r²SCAN+rVV10": [-4.14, -3.93], "HSE06+rVV10": [-4.18, -3.79]}}, "top_of_the_path": {"height_A": 0.37, "nearest_neighbours_A": {"S": [2.78, 2.83, 3.17, 3.19], "Zr": [3.55, 3.64, 3.7, 3.79]}, "guest_hirshfeld_moment_muB": 0.03, "guest_bader_charge_e": 1.53, "sheet_bonds_opened": ["S–Zr from 2.49 to 5.05 Å"], "sheet_bonds_made": ["S–Zr from 4.22 to 2.42 Å"], "largest_move_of_a_sheet_atom_A": 2.57, "cell_moment_muB": {"r²SCAN+rVV10": 2.0, "HSE06+rVV10": 2.0, "rev-vdW-DF2": 2.0, "RPBE": 2.0}, "highest_filled_and_lowest_empty_level_from_the_upper_vacuum_eV": {"r²SCAN+rVV10": [-4.82, -4.53], "HSE06+rVV10": [-4.9, -4.41]}, "energy_of_bending_the_sheet_alone_eV": 2.64}, "path": {"about": "From above to below, in r²SCAN+rVV10, without the finer mesh. Energies count from the landing from above, and the images' include the smearing's entropy.", "steps": [{"minimum_eV": 0.0, "height_A": 2.83, "nearest_neighbours_A": {"S": [2.83, 2.83, 3.05], "Zr": [3.53, 3.53]}}, {"hop": "not climbed, as it looked far lower than the highest"}, {"minimum_eV": 0.01, "height_A": 2.5, "nearest_neighbours_A": {"S": [2.86, 3.08, 3.1, 3.15], "Zr": [3.43, 3.54, 3.82]}}, {"hop": "not climbed, as it looked far lower than the highest"}, {"minimum_eV": 0.32, "height_A": 2.72, "nearest_neighbours_A": {"S": [2.86, 2.86], "Zr": [3.58, 3.58]}}, {"hop": "a copy of another by symmetry", "top_eV": 1.37, "images_height_A": [2.72, 2.74, 2.72, 2.66, 2.41, 2.15], "images_eV": [0.34, 0.36, 0.4, 0.54, 1.37, 1.2], "images_cell_moment_muB": [0.0, 0.0, 0.0, 0.0, 2.0, 2.0]}, {"minimum_eV": 1.2, "height_A": 2.15, "nearest_neighbours_A": {"S": [2.78, 2.88, 3.07], "Zr": [3.79]}}, {"hop": "a copy of another by symmetry", "top_eV": 1.62, "images_height_A": [2.15, 1.98, 2.0, 1.64, 0.37, -0.37, -0.85, -1.21], "images_eV": [1.22, 1.45, 1.43, 1.45, 1.62, 1.5, 1.33, 1.25], "images_cell_moment_muB": [0.0, 0.0, 0.0, 2.0, 2.0, 2.0, 2.0, 2.0]}, {"minimum_eV": 1.25, "height_A": -1.21, "nearest_neighbours_A": {"S": [2.87, 2.88, 2.94, 3.06], "Zr": [3.37, 3.54, 3.7]}}, {"hop": "a copy of another by symmetry", "top_eV": 1.57, "images_height_A": [-1.21, -1.22, -1.3, -1.97, -2.57, -2.18, -2.06, -2.34, -2.83], "images_eV": [1.25, 1.57, 1.12, 0.97, 0.72, 0.71, 0.5, 0.31, 0.0], "images_cell_moment_muB": [2.0, 2.0, 2.0, 2.0, 2.0, 2.0, 2.0, 0.0, 0.0]}, {"minimum_eV": 0.0, "height_A": -2.83, "nearest_neighbours_A": {"S": [2.83, 2.83, 3.05], "Zr": [3.53, 3.53]}}], "crosses_this_far_from_the_axis_A": 0.8, "higher_paths_tops_eV": [1.66]}, "structures": {"about": "Cartesian positions in Å, from r²SCAN+rVV10, of the guest and of 24 of the sheet's atoms about its way.", "cell": [[14.714, 0.0, 0.0], [-7.357, 12.742, 0.0], [0.0, 0.0, 17.0]], "empty": ["Zr -1.08 1.88 0.00", "Zr -2.81 4.87 0.00", "S -0.90 3.76 1.49", "S -2.80 2.66 -1.49", "Zr 1.08 -1.88 0.00", "S 2.80 -2.66 1.49", "S 0.90 -3.76 -1.49", "Zr 3.03 1.75 -0.27", "S 4.54 0.57 1.35", "S 2.62 -0.50 -1.39", "Zr 0.93 4.80 -0.05", "S 2.76 3.65 1.35", "S 0.88 2.52 -1.39", "S -0.93 5.82 -1.49", "Zr 4.62 -1.59 -0.05", "S 4.75 2.74 -1.58", "Zr -4.62 1.59 0.05", "S -2.62 0.50 1.38", "S -4.54 -0.57 -1.35", "S -4.58 3.71 1.49", "Zr -0.93 -4.80 0.05", "Zr -3.03 -1.75 0.27", "S -0.88 -2.52 1.39", "S -2.76 -3.65 -1.35"], "landing_from_above": ["Sr 0.96 1.77 2.40", "Zr -0.93 2.01 -0.58", "Zr -2.72 4.78 -0.14", "S -0.80 3.68 1.27", "S -2.92 2.75 -1.77", "Zr 0.96 -2.14 0.62", "S 2.93 -2.78 1.81", "S 0.96 -3.65 -1.22", "Zr 2.84 2.01 -0.57", "S 4.24 0.59 1.07", "S 0.96 0.18 -0.20", "Zr 0.96 4.88 -0.29", "S 2.73 3.68 1.27", "S 0.96 2.94 -1.99", "S -0.95 5.98 -1.64", "Zr 4.85 -1.77 0.32", "S 4.84 2.75 -1.77", "Zr -4.54 1.60 -0.07", "S -2.32 0.59 1.07", "S -4.46 -0.66 -1.37", "S -4.49 3.65 1.40", "Zr -0.94 -5.00 0.15", "Zr -2.93 -1.77 0.32", "S -1.01 -2.78 1.81", "S -2.64 -3.63 -1.28"], "top_of_the_path": ["Sr -0.34 0.77 0.32", "Zr -0.98 3.53 -1.97", "Zr -2.93 4.78 0.00", "S -0.86 3.48 0.66", "S -3.13 2.53 -1.64", "Zr 1.30 -2.37 0.19", "S 3.00 -2.92 1.81", "S 0.98 -4.00 -1.53", "Zr 3.15 1.86 -0.28", "S 4.53 0.66 1.50", "S 2.32 -0.47 -0.88", "Zr 1.13 4.83 -0.18", "S 2.78 3.67 1.37", "S 1.25 2.61 -1.75", "S -0.96 5.92 -1.59", "Zr 4.62 -1.63 0.31", "S 4.90 2.76 -1.57", "Zr -4.60 1.55 0.17", "S -2.85 0.45 1.58", "S -4.61 -0.62 -1.25", "S -4.61 3.71 1.57", "Zr -0.97 -4.86 -0.04", "Zr -3.17 -1.75 0.40", "S -0.84 -2.31 1.30", "S -2.79 -3.59 -1.30"]}, "run_times": ["relaxation with r²SCAN+rVV10 in our DFT code (3 atoms): 7 s on 8 vCPUs (AMD EPYC).", "starting structures, relaxed by the learned potential PET-MAD-S 1.6 (46 atoms): 48 s on 4 vCPUs (AMD EPYC).", "r²SCAN+rVV10 relaxations in our DFT code, with searches for lower electronic states, 33 runs (46 to 47 atoms): 92 to 784 s each on 16 vCPUs (AMD EPYC, AMD EPYC 9755, Intel Xeon).", "a search for resting places and paths, by the learned potential PET-MAD-S 1.6 (47 atoms): 1,549 s on 8 vCPUs (AMD EPYC).", "r²SCAN+rVV10 climbing elastic band in our DFT code, with a search for lower electronic states at its top, 7 runs (47 atoms): 675 to 3,277 s each on 16 vCPUs (AMD EPYC, Intel Xeon).", "single points in our DFT code, with searches for lower electronic states, by r²SCAN+rVV10, rev-vdW-DF2, RPBE, 6 runs (1 to 47 atoms): 48 to 1,203 s each on 16 vCPUs (AMD EPYC, AMD EPYC 9755, Intel Xeon).", "HSE06+rVV10 single point in our DFT code, started from r²SCAN+rVV10's, with searches for lower electronic states, 2 runs (47 atoms): 32 to 42 s each on one H100.", "single points in our DFT code, with searches for lower electronic states, by r²SCAN+rVV10 (46 atoms): 229 s on 16 vCPUs (Intel Xeon).", "HSE06+rVV10 single point in our DFT code, started from r²SCAN+rVV10's, with searches for lower electronic states, 2 runs (1 to 46 atoms): 14 to 54 s each on one H200.", "r²SCAN+rVV10 relaxation of the solid metal in our DFT code (1 atoms): 120 s on 8 vCPUs (AMD EPYC)."]}